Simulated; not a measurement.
{"formula": "Ba2GeAs2", "space_group": "P2_1/c", "property": "point defect", "of": {"defect": "Se on As's site", "site": ["As", "4e", 0.2363, 0.6003, 0.6637]}, "method": {"name": "r²SCAN+rVV10 supercell at one k-point, searched from several starting structures in PBEsol, corrected for its size, and set against HSE06's band edges", "program": "VASP 6.6.1, with our DFT code for the band edges and the permittivity, and pydefect 0.10.1 for the correction"}, "notes": ["Charges from +3 to −1 were calculated, in a supercell of 60 atoms whose images lie 9.7 Å apart. There, at one mean-value k-point, away from Γ, VASP relaxed 16 defect structures with PBEsol, and then, with r²SCAN+rVV10, the best at each charge that the defect held. A relaxation stops, often at its first step in the second functional, once it is predicted to gain under 4 meV more in the first or 8 meV in the second, and that gain is counted. One that runs out of steps may have up to 50 meV left. The size correction (after Kumagai and Oba) uses a static permittivity of 14.9 to 18.9 by axis. Of two sites it is on the one that is lowest at a charge of +1, by 0.01 eV in PBEsol. Its other charges were started only there, and on another site its levels may differ.", "Only the nearest neighbours are listed, so longer bonds may be left out."], "caution": "Some of these results are doubtful; see the notes after them.", "structure": {"cell": {"a": 8.743, "b": 9.69, "c": 7.662, "beta": 106.04}, "sites": [["Ba", "4e", 0.0034, 0.1418, 0.2577], ["Ba", "4e", 0.4824, 0.6625, 0.1022], ["Ge", "4e", 0.3604, 0.0318, 0.9756], ["As", "4e", 0.2363, 0.6003, 0.6637], ["As", "4e", 0.2436, 0.099, 0.6671]], "relaxed_in": "r²SCAN+rVV10", "starting_structure": "a calculated one from the Materials Project"}, "values": {"host_band_gap_eV": 0.91, "stable_charges": [1, -1], "further_charges_may_be_stable": true, "transition_levels": [{"charges": "+1/-1", "above_valence_band_eV": 0.66, "below_conduction_band_eV": 0.25}], "formation_energy_with_fermi_level_at_valence_band_top_eV": {"+1": 0.71, "-1": 2.03}, "formation_energy_with_fermi_level_in_mid_gap_eV": 1.16, "growth_for_these_energies": {"favours_the_defect": "most", "chemical_potentials_from_elements_at_0_K_eV": {"Se": -2.86, "As": -0.85}, "in_equilibrium_with": ["elemental Ge", "solid BaSe from the Materials Project"]}}, "ground_state": {"method": "r²SCAN+rVV10", "program": "our DFT code", "energy_above_hull_meV_per_atom": 0, "magnetic_order": "none"}, "notes_on_the_results": {"notes": ["Aligned by the mean electrostatic potential, HSE06's valence-band top lies 0.15 eV below r²SCAN+rVV10's, and its conduction-band bottom 0.10 eV above r²SCAN+rVV10's, whose gap is 0.66 eV with the supercell's settings. Unless it is said below, a deep level stays put while those edges move, so its depth changes by that edge's shift.", "The level (+1/−1) is where those two charges cross, but the charge 0 may be stable between them, since the search for a trapped electron found only one that has at most a quarter of its orbital on any one atom, and whose depth this method can't give. The charge of −1 may not be stable at all, since the state at a charge of 0 may lie lower.", "At a charge of +1, it has 1 Ge at 2.49 Å, where As had 1 Ge at 2.40 Å. At a charge of −1, it has 6 Ba at 3.12 to 3.75 Å and 1 Ge at 3.17 Å, where As had 1 Ge at 2.40 Å and 4 Ba at 3.27 to 3.65 Å, and lies 0.6 Å off the site.", "These further numbers aren't settled. A state at a charge of 0 isn't counted, since a carrier might trap itself more deeply. If it is counted, then by r²SCAN+rVV10's own states, at +1, 0 and −1, the metastable (+1/0) lies 0.25 eV below the conduction-band bottom. At a charge of 0 the search for a trapped electron found one that is bound by 0.29 eV, but only 18% of it lies on its leading atom. The distortion that traps the electron costs 0.24 eV, so that its light would peak at 0.39 eV.", "The remaining notes are on the crystal's structure and ground state.", "At its size, the gap in r²SCAN+rVV10 is typically 20 to 40% too narrow, by our tests, and can be under half the real one."], "on_the_method": {"known_error": "Twenty donors' levels were 0.15 eV from measured ones on average, but the seven deeper than 0.1 eV were 0.4 off and the worst 1.4; formation energies were 0.5 eV off for Schottky and Frenkel pairs, nearly all in halides, and a like calculation of neutral oxygen vacancies was 0.8 eV off."}}, "run_times": {"this_property": ["Our DFT code, r²SCAN single point (20 atoms, 16 k-points): 16 s on 4 vCPUs (AMD EPYC).", "Our DFT code, r²SCAN single point (20 atoms, 72 k-points): 14 s on 16 vCPUs (AMD EPYC).", "Our DFT code, r²SCAN single point with band energies, 3 runs (20 atoms, 40 k-points): from 13 s (bands at 29 k-points) to 34 s (bands at 99 k-points) on 16 vCPUs (AMD EPYC), summing to 62 s.", "Our DFT code, HSE06 single point with band energies (20 atoms, 24 k-points, bands at 3 k-points): 4.5 min on 32 vCPUs (AMD EPYC).", "Our DFT code, r²SCAN single point with band energies (20 atoms, 36 k-points, bands at 4 k-points): 10 s on 16 vCPUs (Intel Xeon).", "Our DFT code, r²SCAN DFPT Γ-point phonons, permittivity and Born charges with their ground state (20 atoms, 40 k-points, further k-points of its own for the field's response): 3.9 min on 16 vCPUs (AMD EPYC).", "pydefect, finite-size charge corrections, 33 runs: 2 to 4 s each on 4 vCPUs (AMD EPYC), summing to 89 s.", "Its runs, timed or not, include those on the perfect crystal, and any on an element, but not those behind its hull of competing phases."]}}